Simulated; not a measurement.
{"formula": "ErNiSb", "space_group": "F-43m", "property": "lattice thermal conductivity", "of": {"temperature_K": 600}, "method": {"name": "the phonons' Boltzmann equation with three-phonon, four-phonon and isotope scattering, and wave-like tunnelling between branches, on forces from r²SCAN", "program": "Our DFT code, phono3py 4.13 and FourPhonon 1.3, with our own scripts for the force constants", "known_error": "In our test of r²SCAN near 300 K on 44 crystals that are bonded in three dimensions, it lay typically 13% above single crystals' measured values and 50% above polycrystals', and one in ten was off by a factor of 2."}, "notes": ["The conductivity is a mean over directions, for the perfect lattice as it is at 0 K, whether or not that survives to this temperature.", "The force constants were fitted to the forces in 78 randomly displaced supercells, with Born charges found by perturbation theory in our DFT code with r²SCAN.", "The strongest bonds set the cubic forces' share, which says little of a loosely held atom.", "The carriers' medians are weighted by the heat that each mode carries, and that of the free path needn't be the product of the other two. These medians follow whichever modes still carry the heat, so more scattering can raise them.", "Branches are counted from the lowest at each wavevector.", "The phonons' mesh has 4,913 wavevectors, and a listed mode's share of the heat is that of all its equivalent wavevectors together. The modes nearest Γ also stand for the longer waves that the mesh misses, so their shares, and those of the lowest frequencies, depend on the mesh.", "Tunnelling between branches is in the conductivity, and is left out of the shares of the heat and of the medians.", "The grains' walls are taken to scatter every phonon.", "The 4f levels of Er, which scatter phonons and hold heat in a real crystal, are left out.", "Wavevectors q are in the reciprocal axes of the conventional cell.", "Our tests of these vibrations against measurement had no crystal with a partly filled 4f shell in the core.", "The values leave out spin–orbit coupling.", "The remaining notes are on the crystal's structure and ground state.", "Er is calculated as trivalent, with its 4f electrons held in the core, so their moment and levels are left out. Its PAW file is pslibrary's, regenerated with an added f projector that was set by agreement with VASP.", "The ground state's values with spin–orbit coupling are our DFT code's without it, plus the changes that VASP finds in r²SCAN, since our DFT code can't add it with our PAW files that hold 4f electrons in the core."], "caution": "The crystal's structure or ground state is in some doubt; see the notes after the results.", "structure": {"cell": {"a": 6.268}, "sites": [["Er", "4a", 0, 0, 0], ["Ni", "4c", 0.25, 0.25, 0.25], ["Sb", "4b", 0.5, 0.5, 0.5]], "relaxed_in": "r²SCAN", "starting_structure": "a measured one from the Crystallography Open Database"}, "values": {"conductivity_W_per_m_K": 4.9, "isotopically_pure_conductivity_W_per_m_K": 5.0, "conductivity_in_100_nm_grains_W_per_m_K": 3.8, "frequency_below_which_heat_is_carried_in_100_nm_grains_cm-1": {"50%": 79, "90%": 147}, "percent_of_heat_by_the_lowest_three_branches_in_100_nm_grains": 79, "lattice_thermal_diffusivity_mm2_per_s": 2.4, "isochoric_heat_capacity_MJ_per_m3_K": 2.0, "heat_carriers": {"median_free_path_nm": 17, "median_speed_km_per_s": 2.4, "median_lifetime_ps": 7.8, "percent_of_heat_capacity_that_carries_half_the_heat": 3.0}, "frequency_below_which_heat_is_carried_cm-1": {"50%": 67, "90%": 146}, "percent_of_heat_by_frequency_cm-1": {"0 to 20": 5, "20 to 40": 16, "40 to 60": 22, "60 to 80": 18, "80 to 100": 10, "100 to 120": 11, "120 to 140": 4, "140 to 160": 13, "over 160": 2}, "percent_of_heat_by_branch": {"1": 22, "2": 25, "3": 36, "4": 9, "5": 6, "6": 2, "7 to 9": 1}, "modes_that_carry_the_most_heat": [{"branch": 3, "at": "q = (1/17, 1/17, 1/17)", "equivalent_wavevectors": 8, "frequency_cm-1": 24, "speed_km_per_s": 4.3, "lifetime_ps": 49, "percent_of_heat": 3.8}, {"branch": 3, "at": "q = (3/17, 1/17, 1/17)", "equivalent_wavevectors": 24, "frequency_cm-1": 47, "speed_km_per_s": 4.4, "lifetime_ps": 20, "percent_of_heat": 3.5}, {"branch": 3, "at": "q = (2/17, 2/17, 0)", "equivalent_wavevectors": 12, "frequency_cm-1": 39, "speed_km_per_s": 4.3, "lifetime_ps": 24, "percent_of_heat": 2.1}, {"branch": 2, "at": "q = (1/17, 1/17, 1/17)", "equivalent_wavevectors": 8, "frequency_cm-1": 15, "speed_km_per_s": 2.8, "lifetime_ps": 55, "percent_of_heat": 1.7}, {"branch": 1, "at": "q = (1/17, 1/17, 1/17)", "equivalent_wavevectors": 8, "frequency_cm-1": 15, "speed_km_per_s": 2.8, "lifetime_ps": 55, "percent_of_heat": 1.7}, {"branch": 2, "at": "q = (5/17, 3/17, 1/17)", "equivalent_wavevectors": 48, "frequency_cm-1": 51, "speed_km_per_s": 2.7, "lifetime_ps": 15, "percent_of_heat": 1.7}, {"branch": 3, "at": "q = (2/17, 2/17, 2/17)", "equivalent_wavevectors": 8, "frequency_cm-1": 47, "speed_km_per_s": 4.2, "lifetime_ps": 32, "percent_of_heat": 1.6}, {"branch": 3, "at": "q = (3/17, 3/17, 1/17)", "equivalent_wavevectors": 24, "frequency_cm-1": 59, "speed_km_per_s": 4.1, "lifetime_ps": 12, "percent_of_heat": 1.5}], "heat_capacity_weighted_anharmonic_linewidth_percent_of_frequency": 2.2, "cubic_forces_at_classical_thermal_displacements_percent_of_harmonic": 19, "four_phonon_percent_of_heat_carrying_phonons_scattering": 12, "tunnelling_percent_of_conductivity": 2}, "ground_state": {"method": "r²SCAN", "program": "our DFT code", "energy_above_hull_meV_per_atom": 0, "magnetic_order_without_4f_moments": "none"}, "notes_on_the_results": {"notes": ["The conductivity would be 17% higher without four-phonon scattering, and 2% lower in the relaxation-time approximation.", "Our own correction for the longest sound waves, which phono3py's mesh samples poorly, gives 6% of the conductivity.", "By the fitted force constants, the lowest optical mode at Γ is 162 cm⁻¹, with 57% of its kinetic energy on Sb and 43% on Er; and the lowest mode of the waves that double the cell, at X, is 84 cm⁻¹, moving the atoms mostly along the wavevector, with 66% of its kinetic energy on Er and 34% on Sb. A mode can be low because its atoms are heavy, so these shares needn't show which atom is held most loosely.", "A separate calculation of its harmonic spectrum, by frozen waves, found no imaginary mode at its own wavevectors.", "The remaining notes are on the crystal's structure and ground state.", "Without spin–orbit coupling, a narrow gap in r²SCAN of a compound of Sb, Te, Hg or Tl can be too wide as well as too narrow."]}, "run_times": {"this_property": ["Drawing of randomly displaced supercells: 1 s on 4 vCPUs (AMD EPYC).", "Our DFT code, r²SCAN single point, 82 runs: from 11 s (18 atoms, 48 k-points) to 55 s (30 atoms, 80 k-points) on 16 vCPUs (AMD EPYC), summing to 33 min.", "Our DFT code, r²SCAN DFPT permittivity and Born charges with their ground state (3 atoms, 7×7×7 k-mesh, 10×10×10 non-uniform k-mesh for the field's response in a reduced basis): 77 s on 4 vCPUs (AMD EPYC).", "phono3py and FourPhonon, phonon Boltzmann transport with three-phonon scattering and randomly sampled four-phonon processes, after a fit of force constants to given forces (3 atoms, 4,913 three-phonon q-points): 89 s on 16 vCPUs (AMD EPYC).", "Together these used 9.2 vCPU-hours."]}}